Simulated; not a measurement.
{"formula": "RbCoRuF6", "space_group": "P-1", "property": "band gap", "method": {"name": "HSE06, without phonons or spin–orbit coupling", "program": "dft", "known_error": "In our tests on 44 magnetic insulators of 3d metals, HSE06 missed the measured gap, mostly an edge of absorption, by 0.7 eV on average, and was usually too wide."}, "notes": ["Excitations within a partly filled d shell can absorb light far below this gap.", "An atomic sphere holds only a third to three quarters of a 4d or 5d ion's spin.", "Coordinates of k are in the reciprocal axes of the conventional cell.", "The remaining notes are on the crystal's structure and ground state.", "r²SCAN+U can choose the wrong magnetic order, or give one to a crystal that really has none.", "With a U, an order of the d orbitals can distort a crystal far more than it really does."], "caution": "The crystal's structure or ground state is in some doubt; see the notes after the results.", "values": {"band_gap_eV": 2.53, "gap_type": "direct", "valence_top_at": "zone-boundary point k = (0, 0.5, 0.5)", "conduction_bottom_at": "zone-boundary point k = (0, 0.5, 0.5)", "least_direct_gap_eV": 2.53, "sizes_of_the_largest_moments_within_atomic_spheres_μB": {"Co": 2.63, "Ru": 0.65}}, "structure": {"cell": {"a": 7.302, "b": 7.332, "c": 7.336, "alpha": 60.49, "beta": 60.74, "gamma": 60.54}, "sites": [["Rb", "2i", 0.3741, 0.3726, 0.3655], ["Co", "1a", 0, 0, 0], ["Co", "1d", 0.5, 0, 0], ["Ru", "1b", 0, 0, 0.5], ["Ru", "1c", 0, 0.5, 0], ["F", "2i", 0.0584, 0.6662, 0.099], ["F", "2i", 0.0629, 0.0961, 0.6654], ["F", "2i", 0.103, 0.6703, 0.671], ["F", "2i", 0.3212, 0.923, 0.9297], ["F", "2i", 0.321, 0.9295, 0.3296], ["F", "2i", 0.3215, 0.3302, 0.9326]], "relaxed_in": "r²SCAN+U (U = 2.3 eV on Co)", "starting_structure": "a calculated one from the Alexandria database"}, "ground_state": {"method": "r²SCAN+U", "program": "dft", "energy_above_hull_meV_per_atom": 52, "band_gap_eV": 0.67, "magnetic_order": "ferrimagnetic", "kind_of_order_is_decided_in_this_method": false}, "notes_on_the_results": {"notes": ["Both edges belong to the minority spin.", "The conduction bands are as low at Γ, to within 0.01 eV.", "The remaining notes are on the crystal's structure and ground state.", "The crystal's relaxation began in space group Imma with 18 atoms in the primitive cell, and didn't keep that symmetry.", "The magnetic order is undecided, since the lowest states are too close to rank with confidence.", "The gap depends on the order: in r²SCAN+U and on the same k-points, another state, with opposed spins and no net moment, has a gap that is 0.09 eV wider.", "The ground state leaves out spin–orbit coupling, which is strong on Ru, and can change or remove the moments, and with them the order and any gap."]}, "run_times": {"this_property": ["HSE06 single point with band energies (18 atoms, 3×3×3 k-mesh, bands at 9 k-points, spin-polarised): 89 s on 16 vCPUs (Intel Xeon)."]}}